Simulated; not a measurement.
{"formula": "DyAs", "space_group": "Fm-3m", "property": "relaxed structure and ground state", "method": {"name": "LDA", "program": "our DFT code", "in_general": "The crystal is relaxed with density functional theory in our DFT code, a plane-wave PAW code, using LDA, the local density approximation, with spin. DFT starts from a learned potential's guess (PET-MAD or PET-OMat) where that lies near the starting structure, and from the starting structure too where the guess goes far. A few collinear magnetic orders are tried wherever a moment survives, and the relaxation keeps the starting symmetry unless such an order lowers it. All this is at 0 K, for perfectly ordered crystals, without zero-point energy, spin–orbit coupling, a Hubbard U or long-range dispersion forces.", "caveats": ["Holding 4f in the core can leave false steps in formation energy against La and Lu, which keep it in the valence. We haven't measured them in LDA. A frozen 4f shell overstates the lanthanides' contraction. In our r²SCAN tests against measured cells, insulators' volumes were typically 2% too large with Pr or Nd and 1 to 2% too small with Dy to Tm, against 0.5% too large with Y, La or Lu.", "Its PAW files were made for PBE, and in tests two programs' LDA formation energies typically differed by 0.01 eV per atom, and by 0.02 in oxides.", "Our PAW files hold the 4f electrons of Dy in the core, as those of a trivalent ion, so its 4f moments and levels are left out unless a method treats that shell by name."]}, "notes": ["Dy is calculated as trivalent, with its 4f electrons held in the core, so their moment and levels are left out. Its PAW file is pslibrary's, regenerated by Quantum ESPRESSO 7.5's atomic code with an added f projector that was set by agreement with VASP.", "Holding 4f in the core can leave false steps in formation energy against La and Lu, which keep it in the valence. We haven't measured them in LDA. A frozen 4f shell overstates the lanthanides' contraction. In our r²SCAN tests against measured cells, insulators' volumes were typically 2% too large with Pr or Nd and 1 to 2% too small with Dy to Tm, against 0.5% too large with Y, La or Lu."], "values": {"volume_Å3_per_atom": 22.84, "density_g_per_cm3": 8.63, "formation_energy_eV_per_atom": -1.594, "band_gap_eV": 0.0, "magnetic_order_without_4f_moments": "none"}, "structure": {"cell": {"a": 5.674}, "sites": [["Dy", "4a", 0, 0, 0], ["As", "4b", 0.5, 0.5, 0.5]], "relaxed_in": "LDA", "starting_structure": "a measured one from the Crystallography Open Database", "before_relaxation": {"space_group": "Fm-3m", "cell": {"a": 5.78}, "sites": [["Dy", "4a", 0, 0, 0], ["As", "4b", 0.5, 0.5, 0.5]]}}, "measured": ["Measured at an unlisted temperature: a = 5.780 Å (Wyckoff, Crystal Structures, volume 1, 1963; COD 9008623). The relaxed volume is 5.4% smaller."], "notes_on_the_results": {"notes": ["Relaxed DyAs: space group Fm-3m, 2 atoms in the primitive cell, 22.84 Å³ per atom, 8.63 g/cm³", "Neighbours: Dy has 6 As at 2.84 Å [DyAs₆ octahedron]. As has 6 Dy at 2.84 Å.", "Formation energy: −1.594 eV per atom, from hcp Dy (space group P6_3/mmc) and grey As (space group R-3m).", "Magnetism: no moments. No lower state came from starting with parallel spins. Dy's 4f moment is left out, since its 4f electrons are held in the core.", "Band gap (LDA): none, so it is a metal. Its electrons could fill whole bands, but these overlap the next by at least 1.22 eV. The density of states at the Fermi level, averaged over about 0.1 eV, is 0.12 per eV per atom."]}, "run_times": {"this_calculation": ["Our DFT code, LDA single point, 4 runs (2 atoms): from 2 s (11×11×11 k-mesh, light settings) to 4 s (11×11×11 k-mesh, spin-polarised, light settings) on 4 vCPUs (Intel Xeon), summing to 11 s.", "Our DFT code, LDA relaxation, 2 runs (2 atoms): 10 s (17×17×17 k-mesh, 4 steps) and 13 s (2,000 k-points, 5 steps) on 4 vCPUs (Intel Xeon).", "Our DFT code, LDA single point with band energies (2 atoms, 1,024 k-points, bands at 145 k-points): 3 s on 4 vCPUs (Intel Xeon).", "Together these used 2.5 vCPU-minutes."]}}